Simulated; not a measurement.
{"formula": "Eu2ScMoO6", "space_group": "P2_1/c", "property": "band gap", "method": {"name": "HSE06, without phonons or spin–orbit coupling", "program": "dft", "known_error": "In our one test on a magnet of a 4d or 5d metal HSE06's gap was about 2 eV wider than the measured one, and in 44 magnetic insulators of 3d metals it missed by 0.7 eV on average."}, "notes": ["HSE06 with spin–orbit coupling isn't set up here for magnets.", "Spin–orbit coupling, which is left out, splits a partly filled f shell, and may change this gap markedly.", "An atomic sphere holds only a third to three quarters of a 4d or 5d ion's spin.", "Coordinates of k are in the reciprocal axes of the conventional cell.", "The remaining notes are on the crystal's structure and ground state.", "r²SCAN can make the volume of a compound of divalent Eu 5% too small. It also binds trivalent Eu too weakly, by about 0.6 eV for each Eu atom beyond its usual error, in our test against measurement.", "r²SCAN+U can choose the wrong magnetic order, or give one to a crystal that really has none."], "caution": "Some of these results are doubtful; see the notes after them.", "values": {"band_gap_eV": 0.08, "gap_type": "direct", "valence_top_at": "zone-boundary point k = (0.5, 0, 0)", "conduction_bottom_at": "zone-boundary point k = (0.5, 0, 0)", "least_direct_gap_eV": 0.08, "band_gap_with_spin_orbit_eV": null, "sizes_of_the_largest_moments_within_atomic_spheres_μB": {"Eu": 6.37, "Mo": 1.06}}, "structure": {"cell": {"a": 5.594, "b": 5.757, "c": 9.674, "beta": 125.02}, "sites": [["Eu", "4e", 0.2614, 0.0471, 0.7513], ["Sc", "2a", 0, 0, 0], ["Mo", "2d", 0.5, 0, 0.5], ["O", "4e", 0.1636, 0.03, 0.2556], ["O", "4e", 0.2549, 0.6976, 0.0461], ["O", "4e", 0.3468, 0.2016, 0.049]], "relaxed_in": "r²SCAN+U (U = 2.7 eV on Mo)", "starting_structure": "a guess, made by putting other elements into another crystal's structure, and relaxing or resizing it with learned potentials"}, "ground_state": {"method": "r²SCAN+U", "program": "dft", "energy_above_hull_meV_per_atom": 0, "band_gap_eV": 0.0, "magnetic_order": "ferromagnetic", "kind_of_order_is_decided_in_this_method": false}, "notes_on_the_results": {"notes": ["Those differ slightly, which adds to the error of any difference between the runs, and can by itself fail a check.", "Both edges belong to the majority spin.", "HSE06's state is the lower of two that were found with the d or f orbitals filled differently, by 1 meV per atom.", "HSE06 can hold up moments and open a false gap in a compound of a 4d or 5d metal that is really a metal, as many ruthenates and molybdates are.", "The remaining notes are on the crystal's structure and ground state.", "One compound that might be among its lowest competing phases, Eu₄Mo₄O₁₁ (from the Materials Project, space group Pbam, with 76 atoms in its primitive cell), went uncalculated, so the energy above the hull may be too low.", "Its Eu has a moment of about 6 μB, which marks it as trivalent, or nearly so. The real trivalent ion has no moment in its ground state, since its orbital moment, which is left out here, cancels its spin. r²SCAN+U also puts its one empty majority-spin 4f level at or just above the Fermi level, which closes any real gap or makes it far too narrow.", "The magnetic order is undecided, since the lowest states are too close to rank with confidence.", "r²SCAN puts europium's filled 4f states too high, which often closes a gap, and then makes its magnetic order unreliable. In that functional the crystal's electrons nearly fill whole bands, so the real one may well be a semiconductor."]}, "run_times": {"this_property": ["HSE06 single point with band energies, 3 runs (20 atoms, 60 k-points, spin-polarised): from 16 min to 34 min (both of those: bands at 16 k-points) on 16 vCPUs, summing to 67 min.", "PBEsol+U single point (20 atoms, 12 k-points, spin-polarised): 3.9 min on 4 vCPUs (Intel Xeon).", "PBEsol+U search for the lowest filling of the orbitals (20 atoms, 12 k-points, spin-polarised, light settings): 10 min on 4 vCPUs (Intel Xeon).", "PBEsol+U single point, 4 runs (20 atoms, 12 k-points, spin-polarised): 14 to 45 s each on 4 vCPUs (Intel Xeon), summing to 90 s.", "Together these used 19 vCPU-hours."]}}